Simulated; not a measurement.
{"formula": "Ca3CuIrO6", "space_group": "C2/c", "property": "band gap", "method": {"name": "HSE06, without phonons or spin–orbit coupling", "program": "The DFT code (and the DFT code for the ground state's spin–orbit coupling)", "known_error": "In our tests on 44 magnetic insulators of 3d metals, HSE06 missed the measured gap, mostly an edge of absorption, by 0.7 eV on average, and was usually too wide."}, "notes": ["HSE06 with spin–orbit coupling isn't set up here for magnets.", "Spin–orbit coupling, which is left out, may change this gap.", "An atomic sphere holds only a third to three quarters of a 4d or 5d ion's spin.", "Coordinates of k are in the reciprocal axes of the conventional cell.", "The remaining notes are on the crystal's structure and ground state.", "r²SCAN binds monovalent Cu in oxides too weakly against divalent Cu and the metal, by about 0.1 eV for each Cu atom in our test against measurement. So it makes Cu₂O unstable against CuO and Cu, though the real one is stable.", "The ground state's two gaps alone don't show whether spin–orbit coupling has inverted the bands.", "The magnetic orders were compared without spin–orbit coupling, which is strong on Ir, and can change which is lowest.", "r²SCAN can choose the wrong magnetic order, or give one to a crystal that really has none."], "caution": "Some of these results are doubtful; see the notes after them.", "values": {"band_gap_eV": 1.59, "gap_type": "direct", "valence_top_at": "zone-boundary point k = (0, 1, 0)", "conduction_bottom_at": "zone-boundary point k = (0, 1, 0)", "least_direct_gap_eV": 1.59, "band_gap_with_spin_orbit_eV": null, "sizes_of_the_largest_moments_within_atomic_spheres_μB": {"Cu": 0.7, "Ir": 0.5, "O": 0.11}}, "structure": {"cell": {"a": 8.982, "b": 9.308, "c": 6.458, "beta": 89.89}, "sites": [["Ca", "4e", 0, 0.0994, 0.25], ["Ca", "8f", 0.1887, 0.4228, 0.3775], ["Cu", "4e", 0, 0.6836, 0.25], ["Ir", "4c", 0.25, 0.25, 0], ["O", "8f", 0.0541, 0.3482, 0.0426], ["O", "8f", 0.1428, 0.0685, 0.934], ["O", "8f", 0.2154, 0.3183, 0.7054]], "relaxed_in": "r²SCAN", "starting_structure": "a measured one from the Crystallography Open Database"}, "ground_state": {"method": "r²SCAN", "program": "The DFT code, and the DFT code for spin–orbit coupling, in r²SCAN's locally collinear form", "energy_above_hull_meV_per_atom": 38, "band_gap_eV": 0.32, "band_gap_with_spin_orbit_eV": 0.28, "magnetic_order": "antiferromagnetic"}, "notes_on_the_results": {"notes": ["The conduction bands are as low at the zone-boundary point k = (0.5, 0.5, 0), to within 0.01 eV.", "HSE06 can hold up moments and open a false gap in a compound of a 4d or 5d metal that is really a metal, as many ruthenates and molybdates are.", "The remaining notes are on the crystal's structure and ground state.", "The two runs' gaps are 0.28 eV with the coupling and 0.33 eV without it. The gap with the coupling is given as it stands, so its difference from the ground state's own gap includes the change of PAW data. With the coupling, single spins ended up to 27° from their starting order and axis, so its changes include that.", "With spin–orbit coupling, Ir's spin density can point many ways within each atom, and r²SCAN has no unique form for that. The run with it takes the locally collinear form, which follows the spin's direction at each point. The gap and Ir's spin can depend strongly on that choice, and on the code. The projected form, which is the DFT code's default and takes only the spin along one axis, tends to give narrower gaps, and the multicollinear form wider ones. None is known to be the most accurate."]}, "run_times": {"this_property": ["HSE06 single point with band energies (22 atoms, 32 k-points, bands at 1 k-point, spin-polarised): 2.2 min on 16 vCPUs (AMD EPYC)."]}}